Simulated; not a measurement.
{"formula": "RaLaNiRuO6", "space_group": "I-4", "property": "Mössbauer parameters", "of": {"nucleus": "99Ru"}, "method": {"name": "r²SCAN", "program": "dft", "known_error": "In our tests its isomer shifts missed 11 measured ones by 0.06 mm/s on average, of a range of 1.9."}, "notes": ["The parameters are for atoms at rest. Velocities are for the γ ray of 89.4 keV. They are calculated without the U, on the structure and in the magnetic order that r²SCAN+U gave. The coupling is eQVzz, for the excited level's tabulated quadrupole moment Q of +231 mb (Stone, IAEA, INDC(NDS)-0833, 2021).", "The hyperfine field rests on the calculated magnetic order, leaves out its orbital and dipolar parts, which can be as large, and isn't given as a value. In our tests on two oxides, with parallel spins, it was 0.9 and 2.9 times the measured one.", "The isomer shift is against Ru metal, from the density at the nucleus by a straight line that is fitted to the measured shifts of 11 sites. Four of those are complex ions, which we calculated in salts of our own choice. We haven't compared this nucleus's calculated couplings with measured ones.", "The gradients are those of the magnetic state, whose order, uneven filling of the orbitals or slight distortion can give a site a gradient or an asymmetry that the structure's symmetry forbids.", "The gradient at Ru depends on how its open d shell is filled, which spin–orbit coupling, left out here, can change. In our tests on four salts of Fe with nearly degenerate d orbitals, the splittings were mostly 1.6 to 3 times too large.", "The remaining notes are on the crystal's structure and ground state.", "Nearly all the compounds of Ra from which the hull is built are copies of like elements' compounds, so a missing competing phase is likelier than usual.", "The magnetic orders were compared without spin–orbit coupling, which is strong on Ru, and can change which is lowest.", "r²SCAN+U can choose the wrong magnetic order, or give one to a crystal that really has none."], "caution": "The crystal's structure or ground state is in some doubt; see the notes after the results.", "values": {"sites": {"Ru": {"isomer_shift_mm_per_s": -0.03, "quadrupole_coupling_mm_per_s": 0.09, "Vzz_1e21_V_per_m2": 1.18, "asymmetry": 0.03, "Vzz_axis": "at right angles to c", "contact_hyperfine_field_T": null}}}, "structure": {"cell": {"a": 5.628, "c": 8.135}, "sites": [["Ra", "2a", 0, 0, 0], ["La", "2b", 0, 0, 0.5], ["Ni", "2c", 0, 0.5, 0.25], ["Ru", "2d", 0, 0.5, 0.75], ["O", "4f", 0, 0.5, 0.5082], ["O", "8g", 0.2007, 0.2151, 0.73]], "relaxed_in": "r²SCAN+U (U = 2.4 eV on Ni)", "starting_structure": "a guess, made by putting other elements into another crystal's structure, with its cell estimated from like compounds, by learned potentials and a fit to DFT's volumes"}, "ground_state": {"method": "r²SCAN+U", "program": "dft", "energy_above_hull_meV_per_atom": 44, "magnetic_order": "antiferromagnetic"}, "notes_on_the_results": {"notes": ["At Ru the calculation gives a contact hyperfine field of size 42.5 T.", "By Löwdin's projections, Ru's d orbitals hold 6.03 electrons, and dxy + dx²−y² − (dxz + dyz)/2 − dz² is +0.02, with z along the axis of Vzz. These counts move charge from anions to cations, so they compare only between sites with like neighbours, and to about 0.03 electron. A positive imbalance makes Vzz more positive, but uneven p orbitals, which aren't counted, often outweigh it.", "The remaining notes are on the crystal's structure and ground state.", "A non-collinear magnetic order, of which none was calculated, is likely to be lower.", "In its magnetic order, a distortion shifts atoms by up to 0.02 Å, which is averaged out in the structure that is given.", "The crystal has moments on Ru, which has no U, and in our tests on such compounds the gap in r²SCAN+U was typically a third of HSE06's."]}, "run_times": {"this_property": ["r²SCAN single point (20 atoms, 32 k-points, spin-polarised): 75 s on 4 vCPUs (Intel Xeon).", "r²SCAN single point, 2 runs (20 atoms, 150 k-points, spin-polarised): 43 to 78 s each on 16 vCPUs (Intel Xeon).", "r²SCAN single point with electric field gradients (20 atoms, 150 k-points, spin-polarised): 50 s on 16 vCPUs (Intel Xeon).", "Together these used 51 vCPU-minutes."]}}